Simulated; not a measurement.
{"formula": "Nb3Al", "space_group": "Pm-3n", "property": "relaxed structure and ground state", "method": {"name": "r²SCAN-L", "program": "VASP 6.6.1", "in_general": "The crystal is relaxed with density functional theory in VASP, a plane-wave PAW code, using r²SCAN-L, a meta-GGA functional that takes the density's Laplacian in place of the orbitals' kinetic energy, with spin. DFT starts from a learned potential's guess (PET-MAD or PET-OMat) where that lies near the starting structure, and from the starting structure too where the guess goes far. A few collinear magnetic orders are tried wherever a moment survives, and the relaxation keeps the starting symmetry unless such an order lowers it. All this is at 0 K, for perfectly ordered crystals, without zero-point energy, spin–orbit coupling, a Hubbard U or long-range dispersion forces. VASP gives the energies, forces and stresses, and our own optimiser moves the atoms and the cell, with the stress corrected for the finite cutoff. With moments it converges badly in VASP at these settings. In our tests on 16 small magnets a tenth of its runs failed, and only four crystals had a result after four or more hours on 16 CPUs. Four elements that it doesn't take here converged in it to energies that seem too low by over 0.1 eV per atom, and a compound could do the same.", "caveats": ["In our tests this functional took one or more elements, which it isn't run on, to energies that seem too low by over 0.1 eV per atom. A compound could do the same."]}, "values": {"volume_Å3_per_atom": 17.42, "density_g_per_cm3": 7.28, "formation_energy_eV_per_atom": -0.214, "band_gap_eV": 0.0, "magnetic_order": "none"}, "structure": {"cell": {"a": 5.185}, "sites": [["Nb", "6c", 0.25, 0, 0.5], ["Al", "2a", 0, 0, 0]], "relaxed_in": "r²SCAN-L", "starting_structure": "a calculated one from the Materials Project", "before_relaxation": {"space_group": "Pm-3n", "cell": {"a": 5.207}, "sites": [["Nb", "6c", 0.25, 0, 0.5], ["Al", "2a", 0, 0, 0]]}}, "notes_on_the_results": {"notes": ["Relaxed Nb₃Al: space group Pm-3n, 8 atoms in the primitive cell, 17.42 Å³ per atom, 7.28 g/cm³", "Neighbours: Nb has 10 Nb (2 at 2.59 and 8 at 3.17 Å) and 4 Al at 2.90 Å. Al has 12 Nb at 2.90 Å [icosahedron].", "Formation energy: −0.214 eV per atom, from bcc Nb (space group Im-3m) and fcc Al (space group Fm-3m).", "Magnetism: no moments. No lower state came from starting with parallel or opposed spins.", "Band gap (r²SCAN-L): none, so it is a metal. The density of states at the Fermi level, averaged over about 0.1 eV, is 1.77 per eV per atom."]}, "run_times": {"this_calculation": ["VASP, r²SCAN-L single point, 6 runs (8 atoms): from 2.0 min (256 k-points, light settings) to 10 min (256 k-points, spin-polarised, light settings) on 4 vCPUs (AMD EPYC), summing to 33 min.", "VASP, r²SCAN-L single point, 3 runs (16 atoms, 128 k-points, spin-polarised, light settings): 6.3 to 14 min each on 16 vCPUs, summing to 30 min.", "The learned potential PET-OMat, finite-difference Hessian to precondition DFT's relaxation (8 atoms): 11 s on 4 vCPUs (AMD EPYC).", "VASP, r²SCAN-L relaxation (8 atoms, 128 k-points, 3 steps): 3.8 min on 4 vCPUs (AMD EPYC).", "VASP, r²SCAN-L single point with band energies (8 atoms, 500 k-points, bands at 48 k-points): 2.3 min on 16 vCPUs (Intel Xeon).", "Together these used 11 vCPU-hours."]}}